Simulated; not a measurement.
{"formula": "SrSc2O4", "space_group": "Fd-3m", "property": "lattice thermal conductivity", "of": {"temperature_K": 300}, "method": {"name": "the phonons' Boltzmann equation with three-phonon, four-phonon and isotope scattering, and wave-like tunnelling between branches, on forces from r²SCAN", "program": "The DFT code, phono3py 4.13 and FourPhonon 1.3, with our own scripts for the force constants", "known_error": "In our test of r²SCAN near 300 K on 44 crystals that are bonded in three dimensions, it lay typically 13% above single crystals' measured values and 50% above polycrystals', and one in ten was off by a factor of 2."}, "notes": ["The crystal is taken as perfectly ordered, and any mixing of its elements on one kind of site, as in a solid solution, would usually lower the conductivity, and greatly if their masses differ widely.", "The conductivity is a mean over directions, for the perfect lattice as it is at 0 K, whether or not that survives to this temperature.", "The force constants were fitted to the forces in 44 randomly displaced supercells, with Born charges found by perturbation theory with r²SCAN.", "The strongest bonds set the cubic forces' share, which says little of a loosely held atom.", "The carriers' medians are weighted by the heat that each mode carries, and that of the free path needn't be the product of the other two. These medians follow whichever modes still carry the heat, so more scattering can raise them.", "Branches are counted from the lowest at each wavevector.", "The phonons' mesh has 729 wavevectors, and a listed mode's share of the heat is that of all its equivalent wavevectors together. The modes nearest Γ also stand for the longer waves that the mesh misses, so their shares, and those of the lowest frequencies, depend on the mesh.", "Tunnelling between branches is in the conductivity, and is left out of the shares of the heat and of the medians.", "Wavevectors q are in the reciprocal axes of the conventional cell.", "The remaining notes are on the crystal's structure and ground state.", "The gap in r²SCAN is typically 20 to 30% too narrow, by our tests."], "caution": "The crystal's structure or ground state is in some doubt; see the notes after the results.", "structure": {"origin_choice": 2, "cell": {"a": 9.255}, "sites": [["Sr", "8a", 0.125, 0.125, 0.125], ["Sc", "16d", 0.5, 0.5, 0.5], ["O", "32e", 0.2701, 0.2701, 0.2701]], "relaxed_in": "r²SCAN", "starting_structure": "a calculated one from the Materials Project"}, "values": {"conductivity_W_per_m_K": 7.7, "isotopically_pure_conductivity_W_per_m_K": 7.7, "conductivity_in_100_nm_grains_W_per_m_K": 5.5, "frequency_below_which_heat_is_carried_in_100_nm_grains_cm-1": {"50%": 89, "90%": 256}, "percent_of_heat_by_the_lowest_three_branches_in_100_nm_grains": 63, "lattice_thermal_diffusivity_mm2_per_s": 3.3, "isochoric_heat_capacity_MJ_per_m3_K": 2.34, "heat_carriers": {"median_free_path_nm": 33, "median_speed_km_per_s": 3.4, "median_lifetime_ps": 7.8, "percent_of_heat_capacity_that_carries_half_the_heat": 1.4}, "frequency_below_which_heat_is_carried_cm-1": {"50%": 78, "90%": 213}, "percent_of_heat_by_frequency_cm-1": {"0 to 50": 22, "50 to 100": 46, "100 to 150": 12, "150 to 200": 7, "200 to 250": 6, "250 to 300": 2, "300 to 350": 3, "over 350": 3}, "percent_of_heat_by_branch": {"1": 24, "2": 27, "3": 22, "4": 3, "5": 3, "6": 3, "7 to 42": 20}, "modes_that_carry_the_most_heat": [{"branch": 3, "at": "q = (1/9, 1/9, 1/9)", "equivalent_wavevectors": 8, "frequency_cm-1": 52, "speed_km_per_s": 7.3, "lifetime_ps": 22, "percent_of_heat": 7.2}, {"branch": 3, "at": "q = (2/9, 0, 0)", "equivalent_wavevectors": 6, "frequency_cm-1": 51, "speed_km_per_s": 6.3, "lifetime_ps": 23, "percent_of_heat": 3.8}, {"branch": 1, "at": "q = (1/3, 1/9, 1/9)", "equivalent_wavevectors": 24, "frequency_cm-1": 43, "speed_km_per_s": 4.0, "lifetime_ps": 18, "percent_of_heat": 3.7}, {"branch": 3, "at": "q = (1/3, 1/9, 1/9)", "equivalent_wavevectors": 24, "frequency_cm-1": 89, "speed_km_per_s": 6.1, "lifetime_ps": 7.6, "percent_of_heat": 3.7}, {"branch": 1, "at": "q = (1/9, 1/9, 1/9)", "equivalent_wavevectors": 8, "frequency_cm-1": 20, "speed_km_per_s": 2.8, "lifetime_ps": 66, "percent_of_heat": 3.1}, {"branch": 2, "at": "q = (1/9, 1/9, 1/9)", "equivalent_wavevectors": 8, "frequency_cm-1": 20, "speed_km_per_s": 2.8, "lifetime_ps": 66, "percent_of_heat": 3.1}, {"branch": 3, "at": "q = (2/9, 2/9, 0)", "equivalent_wavevectors": 12, "frequency_cm-1": 79, "speed_km_per_s": 6.3, "lifetime_ps": 9.4, "percent_of_heat": 2.6}, {"branch": 2, "at": "q = (1/3, 1/9, 1/9)", "equivalent_wavevectors": 24, "frequency_cm-1": 48, "speed_km_per_s": 3.5, "lifetime_ps": 16, "percent_of_heat": 2.5}], "heat_capacity_weighted_anharmonic_linewidth_percent_of_frequency": 2.9, "cubic_forces_at_classical_thermal_displacements_percent_of_harmonic": 15, "four_phonon_percent_of_heat_carrying_phonons_scattering": 4, "tunnelling_percent_of_conductivity": 10}, "ground_state": {"method": "r²SCAN", "program": "dft", "energy_above_hull_meV_per_atom": 63, "magnetic_order": "none"}, "notes_on_the_results": {"notes": ["The conductivity would be 4% higher without four-phonon scattering, and 1% lower in the relaxation-time approximation.", "Our own correction for the longest sound waves, which phono3py's mesh samples poorly, gives 10% of the conductivity.", "The grains' walls are taken to scatter every phonon. The conductivity in grains includes 0.68 W/(m K) of tunnelling, which was calculated again with the walls' scattering added to the modes' widths.", "Tunnelling isn't calculated again for the mean values without four-phonon scattering and with one isotope of each element, but is held at 0.76 W/(m K).", "By the fitted force constants, the lowest optical mode at Γ is 151 cm⁻¹, with 93% of its kinetic energy on Sr; and the lowest mode of the waves that double the cell, at L, is 71 cm⁻¹, moving the atoms mostly across the wavevector, with 37% of its kinetic energy on Sc, 34% on Sr and 29% on O. A mode can be low because its atoms are heavy, so these shares needn't show which atom is held most loosely.", "A separate calculation of its harmonic spectrum, by frozen waves, found no imaginary mode at its own wavevectors.", "The remaining notes are on the crystal's structure and ground state.", "The crystal lies 63 meV per atom above another structure of this formula, one from the Materials Project in space group Pnma."]}, "run_times": {"this_property": ["Drawing of randomly displaced supercells: 1 s on 4 vCPUs (Intel Xeon).", "r²SCAN single point, 16 runs: from 12 s (42 atoms, 4 k-points) to 20 s (42 atoms, 2×2×2 k-mesh) on 4 vCPUs (AMD EPYC), summing to 4.6 min.", "r²SCAN single point, 32 runs: from 7 s (56 atoms, 2×2×2 k-mesh) to 23 s (70 atoms, 12 k-points) on 16 vCPUs (AMD EPYC), summing to 5.9 min.", "r²SCAN DFPT permittivity and Born charges with their ground state (14 atoms, 4×4×4 k-mesh, further k-points of its own for the field's response): 20 s on 4 vCPUs (AMD EPYC).", "phono3py and FourPhonon, phonon Boltzmann transport with three-phonon scattering and randomly sampled four-phonon processes, after a fit of force constants to given forces (14 atoms, 729 three-phonon q-points): 82 s on 16 vCPUs (AMD EPYC).", "Together these used 2.3 vCPU-hours."]}}